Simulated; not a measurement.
{"formula": "Rb2MnBr2Cl2", "space_group": "Immm", "property": "relaxed structure and formation energy", "method": {"name": "r²SCAN+U+rVV10 (U = 1.7 eV on Mn)", "program": "dft", "known_error": "On oxides and halides with a U in our tests, it missed measured formation enthalpies by 0.03 eV per atom and volumes by 2% on average. Its competing phases and elements may have used any of our builds. Put on one zero, their energies agreed within 0.13 meV per atom in nine of ten, but about one magnetic run in fifty ended in another state."}, "notes": ["A learned potential took the relaxation's first steps, and DFT finished it. No distortion of lower symmetry was looked for, except any that an order of spins or orbitals brings, so the crystal may be unstable against one.", "The hull is built from a list of measured and predicted phases of these elements, in the same method. Most of those were relaxed by a learned potential and then loosely by DFT, which in a few left the potential's cell as it was.", "The energies of the metals with a U, and of O₂, F₂ and Cl₂, each have a shift that is fitted to measured formation enthalpies.", "The formation energy is relative to bcc Rb, Mn's fitted energy, solid Br₂ and Cl₂'s fitted energy.", "Our list of phases has no other structure of this formula, so none was compared.", "Its gap is called direct or indirect in the zone of the magnetic cell, which is twice as large as the crystal's primitive cell and folds its bands.", "In our tests on five chlorides and bromides, the gap in r²SCAN with a U was up to 1.5 eV too narrow.", "r²SCAN+U+rVV10 can choose the wrong magnetic order, or give one to a crystal that really has none."], "values": {"formation_energy_eV_per_atom": -1.823, "energy_above_hull_meV_per_atom": 56, "band_gap_eV": 3.99, "gap_is_direct": false, "least_direct_gap_eV": 4.2, "density_g_per_cm3": 3.57, "volume_Å3_per_atom": 30.35, "magnetic_order": "antiferromagnetic", "kind_of_order_is_decided_in_this_method": true, "net_moment_μB_per_formula_unit": 0.0, "dimensions_of_bonding": 3, "is_polar": false, "nearest_neighbours_Å": {"Mn–Cl": 2.46, "Mn–Br": 2.77, "Rb–Cl": 3.17}, "neighbours": {"Rb": "4 Cl (2 at 3.17 and 2 at 3.62 Å) and 4 Br at 3.52 Å", "Mn": "2 Cl at 2.46 Å (180° apart) and 4 Br at 2.77 Å [MnCl₂Br₄ octahedron, angles 83 to 97°]", "Br": "2 Mn at 2.77 Å (97° apart) and 4 Rb at 3.52 Å", "Cl": "1 Mn at 2.46 Å and 4 Rb (2 at 3.17 and 2 at 3.62 Å)"}, "lowest_mixture_of_other_formulas": [{"formula": "Rb3Mn2Br2Cl5", "space_group": "I4/mmm", "share_of_atoms": 0.686, "formation_energy_eV_per_atom": -1.91, "structure_is_from": "Alexandria"}, {"formula": "Rb4MnBr6", "space_group": "R-3c", "share_of_atoms": 0.314, "formation_energy_eV_per_atom": -1.812, "structure_is_by_analogy": true}], "energy_above_that_mixture_meV_per_atom": 56}, "structure": {"cell": {"a": 4.16, "b": 7.222, "c": 14.142}, "sites": [["Rb", "4i", 0, 0, 0.3432], ["Mn", "2b", 0, 0.5, 0.5], ["Br", "4g", 0, 0.2534, 0], ["Cl", "4j", 0.5, 0, 0.1736]], "relaxed_in": "r²SCAN+U+rVV10 (U = 1.7 eV on Mn)", "before_relaxation": {"source": "a calculated one from the Alexandria database", "space_group": "Immm", "cell": {"a": 4.272, "b": 7.423, "c": 14.202}, "sites": [["Rb", "4i", 0, 0, 0.3422], ["Mn", "2b", 0, 0.5, 0.5], ["Br", "4g", 0, 0.2497, 0], ["Cl", "4j", 0.5, 0, 0.1711]]}}, "notes_on_the_results": {"notes": ["Through its 4 Br and 2 Cl, Mn shares edges with 2 Mn. That count leaves out Rb.", "Occupations of the d shells' natural orbitals, out of 1 for each spin, with U = 1.7 eV on Mn: Mn, majority 1.00 × 4, 0.99 and minority 0.11, 0.08, 0.03 × 2, 0.02."]}, "run_times": {"relaxation_and_ground_state": ["The learned potential PET-OMat, first guess at the structure, which DFT may not use (7 atoms): 10 s on 4 vCPUs (AMD EPYC).", "r²SCAN+U+rVV10 single point, 6 runs (spin-polarised): from 8 s (7 atoms, 48 k-points) to 24 s (7 atoms, 48 k-points, light settings) on 4 vCPUs (Intel Xeon), summing to 78 s.", "r²SCAN+U+rVV10 single point, 4 runs (14 atoms, spin-polarised): from 6 s (40 k-points, light settings) to 18 s (96 k-points) on 16 vCPUs (Intel Xeon), summing to 43 s.", "r²SCAN+U+rVV10 relaxation (7 atoms, 48 k-points, spin-polarised, 6 steps): 11 s on 16 vCPUs (Intel Xeon).", "r²SCAN+U+rVV10 single point with band energies, 2 runs (14 atoms, 96 k-points, spin-polarised): 27 s (bands at 37 k-points) and 48 s (bands at 76 k-points) on 16 vCPUs (Intel Xeon).", "Together these used 40 vCPU-minutes."]}}